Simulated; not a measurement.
{"formula": "MgCd2S3", "space_group": "Imm2", "property": "point defect", "of": {"defect": "Mg vacancy"}, "method": {"name": "HSE06 supercell at one k-point, with the atoms held where r²SCAN left them after a search in PBEsol, and corrected for its size", "program": "VASP 6.6.1, with our DFT code for the band gap and the permittivities, and pydefect 0.10.1 for the correction", "known_error": "This sort of defect wasn't checked systematically, but donors' levels deeper than 0.1 eV were 0.3 eV from measured ones on average, and anion vacancies' 0.5 eV; it binds localised holes less deeply than our study in r²SCAN, by up to 2 eV in the widest gaps."}, "notes": ["Charges from +4 to −2 were calculated, in a supercell of 48 atoms whose images lie 10.1 Å apart. There, at one mean-value k-point, away from Γ, VASP relaxed 44 defect structures with PBEsol, and then, with r²SCAN, the best at each charge that the defect held. A relaxation stops, often at its first step in the second functional, once it is predicted to gain under 4 meV more in the first or 8 meV in the second, and that gain is counted. One that runs out of steps may have up to 50 meV left. The size correction (after Kumagai and Oba) uses a static permittivity of 7.9 to 8.0 by axis.", "Only the nearest neighbours are listed, so longer bonds may be left out.", "The remaining notes are on the crystal's structure and ground state.", "The gap in r²SCAN is typically 20 to 30% too narrow, by our tests."], "caution": "Some of these results are doubtful; see the notes after them.", "values": {"host_band_gap_eV": 2.78, "stable_charges": [4, 2, 0, -2], "further_charges_may_be_stable": true, "transition_levels": [{"charges": "+4/+2", "above_valence_band_eV": 0.23, "below_conduction_band_eV": 2.55}, {"charges": "+2/0", "above_valence_band_eV": 1.09, "below_conduction_band_eV": 1.69}, {"charges": "0/-2", "above_valence_band_eV": 1.34, "below_conduction_band_eV": 1.43}]}, "structure": {"cell": {"a": 4.107, "b": 12.308, "c": 5.796}, "sites": [["Mg", "2a", 0, 0, 0], ["Cd", "4d", 0, 0.3347, 0.0031], ["S", "2b", 0, 0.5, 0.2676], ["S", "4d", 0, 0.162, 0.2444]], "relaxed_in": "r²SCAN", "starting_structure": "a calculated one from the Alexandria database"}, "ground_state": {"method": "r²SCAN", "program": "our DFT code", "energy_above_hull_meV_per_atom": 12, "magnetic_order": "none"}, "notes_on_the_results": {"notes": ["VASP then ran HSE06 on seven of the defect's structures and on the perfect cell, with the atoms held. Those are the states that were stable in r²SCAN or might become so, and the hybrid hasn't tested any other charge. The valence-band top is the perfect cell's highest level, moved by r²SCAN's step from its k-point to the true top, and the gap of 2.8 eV is HSE06's by our DFT code.", "As the Fermi level rises through the gap, the defect's charge goes from +4 to +2, then 0, then −2. (+4/+2) lies 0.23 eV above the valence-band top and 2.55 eV below the conduction-band bottom. It takes more than one electron at once (negative U), and there the charge +3 lies 0.26 eV higher. (+2/0) lies 1.09 eV above the valence-band top and 1.69 eV below the conduction-band bottom. It takes more than one electron at once, and there the charge +1 lies at most 1.09 eV higher (which is what a free hole adds to the charge of 0), so the size of any negative U isn't known. (0/−2) lies 1.34 eV above the valence-band top and 1.43 eV below the conduction-band bottom. It takes more than one electron at once (negative U), and there the charge −1 lies 0.16 eV higher.", "Counting from the valence-band top, the study from r²SCAN's energies, in the same gap, has (+4/+2) at 0.10 eV; (+2/−1) unsettled at 0.93 eV; (−1/−2) at 1.59 eV. That study's energy at a charge of −1 isn't plain r²SCAN's, whose self-interaction tends to spread a carrier. The trapped hole's energy is taken from its orbital, as calculated in the same structure without that carrier.", "At a charge of −2, its 4 nearest S (at first 2.45 Å away) move about 0.1 Å inwards. At a charge of 0, one S atom nearby moves 1.0 Å, and then has 1 S at 2.10 Å, while one other S atom moves 0.9 Å. At a charge of +2, one S atom nearby moves 2.3 Å, into the empty site, and then has 2 S at 2.09 Å. At a charge of +4, one S atom nearby moves 2.1 Å, into the empty site, and then has 2 S at 1.98 to 2.12 Å, while one other S atom moves 2.1 Å towards the site, and 4 atoms have between them formed 3 S–S bonds of 1.98 to 2.12 Å.", "With self-interaction taken out, the study in r²SCAN traps a hole 1.59 eV from the valence-band top, at a charge of −1. Methods can differ by half an eV or more on such a carrier, even on one structure.", "At a charge of 0 or above, the vacancy's holes can bond the anions around it in many ways. So further starting structures brought those anions together, or moved one towards the empty site. The most promising new structures, if any, were also relaxed in r²SCAN, and count where it finds them clearly lower. A still lower one isn't ruled out. That near the valence-band top, and at so high a charge, (+4/+2) may not lie in the gap at all, given the error of the correction for the cell's size.", "HSE06 often makes so wide a gap too narrow, by a few tenths of an eV or, in the widest, by over 2 eV, so levels may lie further from one edge or both than is given, and one just inside the true gap may be missed.", "Another form of this crystal is 5 meV per atom lower, so this one may be unstable to a distortion that this supercell can't hold."]}, "run_times": {"this_property": ["Our DFT code, r²SCAN single point (6 atoms, 64 k-points): 7 s on 4 vCPUs (AMD EPYC).", "Our DFT code, HSE06 single point (6 atoms, 72 k-points): 27 s on 16 vCPUs (AMD EPYC).", "Our DFT code, r²SCAN single point with band energies (6 atoms, 135 k-points, bands at 4 k-points): 7 s on 4 vCPUs (AMD EPYC).", "Our DFT code, r²SCAN DFPT Γ-point phonons, permittivity and Born charges with their ground state (6 atoms, 120 k-points, further k-points of its own for the field's response): 30 s on 16 vCPUs (AMD EPYC).", "pydefect, finite-size charge corrections, 58 runs: 2 to 4 s each on 4 vCPUs (AMD EPYC), summing to 2.2 min.", "Its runs, timed or not, include those on the perfect crystal, and the semilocal search for the defect's structures."]}}